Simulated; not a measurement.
{"formula": "C15H9BrN2O", "space_group": "P-1", "property": "effective masses", "method": {"name": "r²SCAN+rVV10 without spin–orbit coupling or phonons, as the bare bands' conductivity masses, averaged over each edge's carriers at 300 K", "program": "The DFT code and BoltzTraP2 26.3.1"}, "notes": ["A carrier's mass is the harmonic mean over directions.", "The distance to the next band is the least at one k-point, among the states within 0.1 eV of the edge.", "Values are capped at 50 mₑ. A heavier mass is only rough, and the interpolation's noise can make it far too light.", "Coordinates of k are in the reciprocal axes of the conventional cell.", "The remaining notes are on the crystal's structure and ground state.", "In a crystal of molecules, the gap in r²SCAN+rVV10 was typically 35 to 45% narrower than by G₀W₀ in our tests."], "caution": "Some of these results are doubtful; see the notes after them.", "values": {"electron_mass_mₑ": 6.4, "electron_masses_by_direction_mₑ": {"at 16° from [110]": 3.2, "at 17° from the normal to the ab plane": 7.9, "at 16° from [1−10]": 32}, "electron_density_of_states_mass_mₑ": 6.3, "effective_density_of_conduction_states_at_300_K_per_cm3": 3.9e+20, "conduction_bottom_at": "Γ", "distance_to_the_next_conduction_band_eV": 0.09, "hole_mass_mₑ": 6.6, "hole_masses_by_direction_mₑ": {"at 19° from c": 2.6, "at 12° from b": 19, "at 20° from the normal to the bc plane": "over 50"}, "hole_density_of_states_mass_mₑ": 9.0, "effective_density_of_valence_states_at_300_K_per_cm3": 6.8e+20, "valence_top_at": "near k = (0.19, 0.07, 0.4)", "distance_to_the_next_valence_band_eV": 0.05}, "structure": {"cell": {"a": 6.022, "b": 8.205, "c": 12.515, "alpha": 87.7, "beta": 79.16, "gamma": 86.48}, "sites": [["C", "2i", 0.0169, 0.0672, 0.3002], ["C", "2i", 0.0287, 0.9323, 0.1297], ["C", "2i", 0.0541, 0.2263, 0.4621], ["C", "2i", 0.0853, 0.4712, 0.1853], ["C", "2i", 0.1037, 0.3917, 0.6216], ["C", "2i", 0.1323, 0.0192, 0.1973], ["C", "2i", 0.1376, 0.1575, 0.3659], ["C", "2i", 0.1432, 0.5496, 0.7722], ["C", "2i", 0.1945, 0.1065, 0.8343], ["C", "2i", 0.2055, 0.5603, 0.2446], ["C", "2i", 0.207, 0.3083, 0.5178], ["C", "2i", 0.208, 0.9763, 0.6652], ["C", "2i", 0.241, 0.4805, 0.6734], ["C", "2i", 0.2723, 0.6389, 0.8321], ["C", "2i", 0.3133, 0.0641, 0.7316], ["H", "2i", 0.1226, 0.7748, 0.4993], ["H", "2i", 0.1198, 0.8959, 0.0504], ["H", "2i", 0.1666, 0.4188, 0.1088], ["H", "2i", 0.3053, 0.0532, 0.1694], ["H", "2i", 0.3015, 0.9409, 0.586], ["H", "2i", 0.3162, 0.1714, 0.3328], ["H", "2i", 0.3823, 0.58, 0.2134], ["H", "2i", 0.4161, 0.4942, 0.6357], ["H", "2i", 0.4853, 0.1005, 0.7042], ["O", "2i", 0.4126, 0.3089, 0.4854], ["N", "2i", 0.1155, 0.6279, 0.339], ["N", "2i", 0.3756, 0.7079, 0.8831], ["Br", "2i", 0.3451, 0.2111, 0.9303]], "relaxed_in": "r²SCAN+rVV10", "starting_structure": "a measured one from the Crystallography Open Database"}, "ground_state": {"method": "r²SCAN+rVV10", "program": "dft", "energy_above_hull_meV_per_atom": 331, "magnetic_order": "none"}, "notes_on_the_results": {"notes": ["Holes, whose edge lies at a point near k = (0.19, 0.07, 0.4): 2.60 mₑ at 19° from c, 18.8 at 12° from b and 54 at 20° from the normal to the bc plane, with a harmonic mean of 6.57. Their density-of-states mass, with all bands and valleys, is 9.03 mₑ. At the edge's own wavevector, the next band lies 0.27 eV lower. Among the states within 0.1 eV of the edge, that vertical distance falls to about 0.05 eV.", "HSE06 puts the valence top at zone-boundary point k = (0, 0, 0.5), so the holes' masses may differ from these."], "on_the_method": {"known_error": "We have no test on crystals of molecules or on bands as narrow as its electrons' and holes', whose masses depend strongly on the functional, and whose real carriers often hop as small polarons."}}, "run_times": {"this_property": ["r²SCAN+rVV10 single point with band energies, 5 runs (56 atoms, 16 k-points): from 7 s (bands at 1 k-point) to 47 s (bands at 302 k-points) on 16 vCPUs (AMD EPYC), summing to 2.6 min.", "BoltzTraP2, band interpolation and Boltzmann transport (56 atoms, 6 bands, 315 irreducible k-points): 3 s on 4 vCPUs (Intel Xeon).", "Together these used 42 vCPU-minutes."]}}